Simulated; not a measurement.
{"formula": "Ca11Al14O32", "space_group": "C2", "property": "point defect", "of": {"defect": "interstitial H"}, "method": {"name": "DD-RSH-CAM supercell at one k-point, with the atoms held where r²SCAN left them after a search in PBEsol, and corrected for its size", "program": "VASP 6.6.1, with our DFT code for the band gap and the permittivities, and pydefect 0.10.1 for the correction", "known_error": "Hydrogen's levels were 0.13 eV from measured ones on average in eight semiconductors, though in wide gaps it came out deep where a shallow state is also seen."}, "notes": ["Charges from +1 to −1 were calculated, in a supercell of 57 atoms whose images lie 10.4 Å apart. There, at one mean-value k-point, away from Γ, VASP relaxed eleven defect structures with PBEsol, and then, with r²SCAN, the best at each charge that the defect held. A relaxation stops, often at its first step in the second functional, once it is predicted to gain under 4 meV more in the first or 8 meV in the second, and that gain is counted. One that runs out of steps may have up to 50 meV left. The size correction (after Kumagai and Oba) uses a static permittivity of 5.8 to 6.3 by axis.", "Only its likeliest places were calculated, so a lower one may have been missed. Only the nearest neighbours are listed, so longer bonds may be left out.", "In our tests on nine oxides of Zn, Cd or main-group metals, DD-RSH-CAM's gap was always wider than the measured one, by 0.7 eV on average. So this gap may be too wide, and levels may lie nearer one edge or both than is given.", "The remaining notes are on the crystal's structure and ground state.", "The gap in r²SCAN is typically 20 to 30% too narrow, by our tests."], "values": {"host_band_gap_eV": 7.38, "stable_charges": [1, -1], "transition_levels": [{"charges": "+1/-1", "above_valence_band_eV": 5.8, "below_conduction_band_eV": 1.58}]}, "structure": {"cell": {"a": 16.972, "b": 11.986, "c": 11.945, "beta": 134.74}, "sites": [["Ca", "2a", 0, 0, 0], ["Ca", "2a", 0, 0.4742, 0], ["Ca", "2b", 0, 0.7275, 0.5], ["Ca", "4c", 0.1124, 0.8637, 0.8609], ["Ca", "4c", 0.1338, 0.3558, 0.3882], ["Ca", "4c", 0.2477, 0.1111, 0.6321], ["Ca", "4c", 0.2499, 0.6098, 0.8871], ["Al", "2a", 0, 0.7359, 0], ["Al", "2b", 0, 0.9886, 0.5], ["Al", "4c", 0.017, 0.5936, 0.2498], ["Al", "4c", 0.0176, 0.1269, 0.2868], ["Al", "4c", 0.1255, 0.3592, 0.8735], ["Al", "4c", 0.2263, 0.8772, 0.2124], ["Al", "4c", 0.2325, 0.8434, 0.7496], ["Al", "4c", 0.2492, 0.6098, 0.6251], ["O", "4c", 0.0325, 0.2602, 0.7382], ["O", "4c", 0.0434, 0.4652, 0.8492], ["O", "4c", 0.0556, 0.6449, 0.1548], ["O", "4c", 0.0622, 0.0582, 0.4525], ["O", "4c", 0.0644, 0.6787, 0.748], ["O", "4c", 0.0683, 0.0458, 0.8844], ["O", "4c", 0.0948, 0.8274, 0.034], ["O", "4c", 0.1008, 0.8968, 0.6555], ["O", "4c", 0.1475, 0.5534, 0.436], ["O", "4c", 0.1497, 0.1633, 0.3613], ["O", "4c", 0.1805, 0.4235, 0.2456], ["O", "4c", 0.1918, 0.0145, 0.2232], ["O", "4c", 0.1926, 0.7106, 0.6571], ["O", "4c", 0.2148, 0.4128, 0.8607], ["O", "4c", 0.2174, 0.3052, 0.0659], ["O", "4c", 0.2189, 0.2957, 0.6302]], "relaxed_in": "r²SCAN", "starting_structure": "a calculated one from the Materials Project"}, "ground_state": {"method": "r²SCAN", "program": "our DFT code", "energy_above_hull_meV_per_atom": 14, "magnetic_order": "none"}, "notes_on_the_results": {"notes": ["VASP then ran DD-RSH-CAM on two of the defect's structures and on the perfect cell, with the atoms held. Those are the states that were stable in r²SCAN or might become so, and the hybrid hasn't tested any other charge. The valence-band top is the perfect cell's highest level, moved by r²SCAN's step from its k-point to the true top, and the gap of 7.4 eV is DD-RSH-CAM's by our DFT code. DD-RSH-CAM's share of exact exchange falls from 100% at short range to 39% at long range, which is the inverse of the crystal's electronic permittivity, and is half way between at 0.4 Å.", "As the Fermi level rises through the gap, the defect's charge goes from +1 to −1. (+1/−1) lies 5.80 eV above the valence-band top and 1.58 eV below the conduction-band bottom. It takes more than one electron at once (negative U), and there the charge 0 lies 1.38 eV higher by a hydrogen-like estimate.", "Counting from the valence-band top, the study from r²SCAN's energies, in HSE06's gap of 4.9 eV, has (+1/−1) at 3.85 eV. That puts (+1/−1) 1.05 eV below HSE06's conduction-band bottom.", "At a charge of +1, it has 1 O at 0.97 Å. At a charge of −1, it has 2 Ca at 2.43 to 2.77 Å."]}, "run_times": {"this_property": ["Our DFT code, r²SCAN DFPT permittivity and Born charges with their ground state (57 atoms, 16 k-points, further k-points of its own for the field's response): 50 s on 16 vCPUs (AMD EPYC).", "Our DFT code, RPA@r²SCAN dielectric matrix at one q-point with its ground state (57 atoms, 1 k-point, 3,600 empty bands, 100 eV screening cutoff): 3.3 min on 16 vCPUs (AMD EPYC).", "Our DFT code, DD-RSH-CAM single point (57 atoms, 2×2×2 k-mesh): 6.7 min on 32 vCPUs (AMD EPYC).", "Our DFT code, r²SCAN single point (57 atoms, 16 k-points): 16 s on 16 vCPUs (AMD EPYC).", "Our DFT code, HSE06 single point (57 atoms, 2×2×2 k-mesh): 3.5 min on 32 vCPUs (AMD EPYC).", "Our DFT code, r²SCAN single point with band energies (57 atoms, 3×3×3 k-mesh, bands at 4 k-points): 28 s on 16 vCPUs (AMD EPYC).", "Our DFT code, r²SCAN DFPT Γ-point phonons, permittivity and Born charges with their ground state (57 atoms, 16 k-points, further k-points of its own for the field's response): 6.4 min on 16 vCPUs (AMD EPYC).", "pydefect, finite-size charge corrections, 13 runs: 1 to 3 s each on 4 vCPUs (AMD EPYC), summing to 26 s.", "Its runs, timed or not, include those on the perfect crystal, and the semilocal search for the defect's structures."]}}